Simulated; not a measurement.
{"formula": "CeNiRhAs2", "space_group": "P4/nmm", "property": "magnetic ground state among collinear orders", "method": {"name": "r²SCAN", "program": "dft", "known_error": "On compounds of Ce, Yb and the actinides in our tests, it told rightly whether a magnet has a net moment or is an antiferromagnet in 29 of 41, and gave moments to 30 of 43 that have no magnetic order."}, "notes": ["The moments are spins alone, and a site's is that within a sphere whose radius is about 0.4 of its atom's shortest bond.", "r²SCAN leaves the 4f electron of trivalent Ce at the Fermi level, which can make an insulator a metal. A partly filled 4f shell has several states in r²SCAN, and a calculation can end in one that is up to 0.1 eV per atom above the lowest.", "r²SCAN can give a metal moments that are too large, or that the real one lacks, and can choose the wrong order.", "The moment on Ce is the spin alone, without the orbital moment, which opposes the spin and is usually larger."], "caution": "Some of these results are doubtful; see the notes after them.", "values": {"magnetic_order": "antiferromagnetic", "kind_of_order_is_decided_in_this_method": true, "net_moment_μB_per_formula_unit": 0.0, "site_moments_μB": {"Ce": [0.87, -0.87], "Rh": [0.04, -0.04]}, "list_of_orders": [{"order": "the ground state's order (spins opposed in none of the Ce–Ce pairs at 4.29 Å, all at 5.55 Å and all at 5.76 Å)", "energy_meV_per_magnetic_atom": -46}, {"order": "spins opposed in none of the Ce–Ce pairs at 4.29 Å, none at 5.55 Å and all at 5.76 Å", "energy_meV_per_magnetic_atom": -40}, {"order": "spins opposed in none of the Ce–Ce pairs at 4.29 Å, all at 5.55 Å and none at 5.76 Å", "energy_meV_per_magnetic_atom": -40}, {"order": "spins opposed in half of the Ce–Ce pairs at 4.29 Å, half at 5.55 Å and half at 5.76 Å", "energy_meV_per_magnetic_atom": -36}, {"order": "spins opposed in all of the Ce–Ce pairs at 4.29 Å, half at 5.55 Å and half at 5.76 Å", "energy_meV_per_magnetic_atom": -16.6}, {"order": "parallel spins", "energy_meV_per_magnetic_atom": 0}]}, "structure": {"origin_choice": 2, "cell": {"a": 4.29, "c": 9.551}, "sites": [["Ce", "2c", 0.25, 0.25, 0.2438], ["Ni", "2a", 0.75, 0.25, 0], ["Rh", "2c", 0.25, 0.25, 0.6213], ["As", "2b", 0.75, 0.25, 0.5], ["As", "2c", 0.25, 0.25, 0.8789]], "relaxed_in": "r²SCAN", "starting_structure": "a calculated one from the Open Quantum Materials Database"}, "ground_state": {"method": "r²SCAN", "program": "dft", "energy_above_hull_meV_per_atom": 43}, "notes_on_the_results": {"notes": ["By their coarse meshes of k-points, the list's energies can be several meV off.", "The crystal lies 43 meV per atom above another structure of this formula, one from OQMD in space group P4/nmm too but with its atoms arranged differently.", "Spins are parallel out to 4.29 Å, and opposed in all of the Ce–Ce pairs at 5.56 Å and in all at 5.76 Å. The spins form alternating (001) layers, 4.7 to 4.9 Å apart.", "This is the lowest state found from seven collinear starts. The list's distances and energies, per Ce, are from rougher runs with fewer k-points, on the structure relaxed from parallel spins. With the two compared states relaxed and with the full k-points, this state lies 10.0 meV per Ce below parallel spins. The list leaves out the state without moments, which lies at +63.", "The list's differences are far larger than the final runs', so its states probably have other fillings of the orbitals, and those differences aren't couplings of the spins."]}}